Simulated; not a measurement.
{"material": "amorphous W₇₅Hf₁₁Ni₈Si₆", "nominal_atomic_percent": {"Hf": 11.0, "Ni": 8.0, "Si": 6.0, "W": 75.0}, "how_its_cells_were_made": "The learned potential PET-MAD-S 1.6 cooled 6 melts of about 100 atoms (starting temperature 3600 to 3800 K) at 39 to 42 K/ps, with its pressure corrected to DFT's, to 45% of their starting temperature, and then to 300 K in a few ps. VASP, in r²SCAN at one k-point, without spin, then relaxed each glass's atoms and volume at 0 K. So fast a quench leaves more disorder than a real glass has, and the composition may really crystallise or unmix.", "cell": "Number 3 of 6. One cell's values scatter about the glass's.", "atoms_in_the_cell": {"Hf": 11, "Ni": 8, "Si": 6, "W": 75}, "structure": {"method": "A learned potential's quench, relaxed in r²SCAN by VASP.", "cubic_cell_side_angstrom": 11.776, "positions_angstrom": {"Hf": [[9.31, 7.87, 11.13], [11.08, 3.67, 5.19], [8.45, 8.26, 5.74], [4.86, 10.38, 2.48], [6.12, 5.09, 7.72], [9.04, 11.32, 6.74], [8.5, 2.72, 7.2], [3.22, 3.37, 1.1], [0.04, 6.04, 10.13], [7.81, 3.04, 3.15], [3.65, 2.66, 6.45]], "Ni": [[4.35, 5.08, 5.62], [3.0, 5.52, 3.33], [6.07, 7.28, 6.21], [11.01, 4.89, 7.46], [10.1, 3.76, 2.19], [0.2, 11.47, 3.01], [11.5, 11.31, 5.55], [3.52, 11.58, 5.61]], "Si": [[7.79, 1.13, 5.03], [4.46, 6.88, 4.29], [6.41, 3.93, 0.74], [2.17, 4.57, 10.7], [7.69, 9.62, 1.83], [9.36, 5.35, 3.66]], "W": [[2.94, 2.22, 9.92], [9.65, 10.55, 3.91], [3.93, 9.47, 11.25], [5.11, 5.89, 1.81], [0.31, 8.33, 2.9], [11.2, 1.64, 7.12], [10.33, 1.06, 1.3], [3.65, 6.64, 11.34], [5.58, 1.56, 1.78], [4.11, 9.78, 7.98], [2.02, 10.15, 4.15], [1.75, 6.06, 1.17], [1.97, 7.53, 4.74], [0.94, 8.34, 0.02], [5.43, 0.93, 4.24], [8.79, 10.96, 11.53], [3.26, 8.06, 2.13], [0.9, 7.03, 7.38], [11.64, 11.13, 8.1], [4.83, 4.49, 10.41], [1.71, 5.12, 5.94], [4.7, 11.69, 9.51], [0.04, 8.85, 9.19], [5.51, 1.98, 11.02], [0.45, 5.1, 3.13], [9.74, 0.88, 9.51], [10.98, 6.5, 5.22], [2.49, 8.03, 9.36], [10.17, 1.28, 4.28], [0.2, 3.71, 0.31], [0.5, 1.51, 9.84], [4.88, 3.55, 3.41], [6.42, 7.97, 3.32], [7.81, 0.22, 2.54], [11.28, 8.96, 5.59], [5.47, 2.46, 8.44], [3.61, 7.27, 6.83], [8.59, 5.51, 6.25], [9.26, 9.8, 8.99], [6.0, 0.43, 6.8], [1.78, 9.66, 6.86], [2.3, 3.34, 4.18], [6.92, 10.37, 4.69], [10.4, 9.7, 1.49], [5.06, 7.43, 9.1], [7.55, 3.35, 9.94], [2.05, 10.87, 10.12], [8.94, 5.33, 9.03], [7.88, 5.96, 1.65], [9.14, 7.89, 3.14], [1.23, 3.38, 7.91], [11.31, 10.78, 10.99], [10.12, 7.32, 7.86], [4.4, 9.28, 5.13], [0.41, 2.34, 2.74], [7.63, 7.51, 8.41], [3.64, 0.39, 0.3], [6.23, 11.23, 0.12], [6.76, 5.55, 4.37], [3.17, 5.14, 8.45], [7.28, 0.37, 9.29], [6.25, 3.12, 5.61], [1.13, 1.01, 0.58], [8.06, 1.8, 0.24], [9.29, 4.61, 11.67], [2.5, 0.55, 7.82], [10.57, 3.41, 9.56], [6.87, 6.13, 10.83], [10.75, 6.43, 1.35], [1.92, 10.33, 1.4], [6.74, 9.36, 10.16], [5.9, 8.14, 0.55], [2.89, 0.89, 2.96], [1.3, 1.23, 5.24], [6.61, 9.81, 7.46]]}}, "density": {"method": "The volume that VASP's r²SCAN gave after the learned potential's quench.", "known_error": "Against 31 measured amorphous metals it was 3% high on average, and its root-mean-square error in a change was 9%.", "g_per_cm3": 16.7}, "resistivity": {"method": "Calculated by the Kubo–Greenwood formula, in r²SCAN without spin, by our plane-wave PAW DFT code, at 500 eV on a shifted 3×3×3 mesh. The formula's delta function is broadened to a half-width of 0.1 eV at 1/e of its height. The conductivity is averaged over the axes. The structure is VASP's relaxed one, with no thermal motion, so the temperature enters only by the Fermi function. Spin–orbit coupling, localisation beyond the cell, and a real sample's impurities, voids and surfaces are left out.", "known_error": "It narrowly missed our bar on 93 measured amorphous metals with under 40% of Mn, Fe and Co. It was about 10% low on average, and the root-mean-square error of the logarithm was 26% (32% among films), against 53% for one constant. By a split made afterwards, the 71 that are based on transition metals give 21% against 28%, with 83% of clearly different pairs in the right order, where our bar is 85%. All ten that measure over 300 µΩ cm came out at 0.4 to 0.7 of that. Only one of the 93 held nitrogen, and none was a boride or phosphide of an early transition metal.", "cautions": ["Some of these results are doubtful; see the notes after them."], "at_300_k_microohm_cm": 156.0, "at_other_broadenings_microohm_cm": {"0.05 eV": 161.0, "0.2 eV": 153.0, "0.4 eV": 147.0}, "notes_on_the_results": {"cautions": ["In this cell, Bragg reflections are stronger than in most of our glasses, and such partial order can lower the resistivity.", "Among the checked alloys that were calculated at 100 to 200 µΩ cm, one constant did as well as this method (22%), so a small difference from another such alloy may not be real."]}}, "density_of_states": {"method": "Our sums over the same levels, in r²SCAN without spin, by our plane-wave PAW DFT code, each broadened by exp(−x²/s²) with s = 0.15 eV, and counting both spins.", "known_error": "It wasn't checked against measurements. A measured Sommerfeld coefficient is larger than the bare one, by the electrons' coupling to vibrations and spins.", "at_the_fermi_level_per_ev_and_atom": 0.66}, "run_times": ["r²SCAN ground state and Kubo–Greenwood sums in our DFT code (100 atoms): 401 s on 16 vCPUs (AMD EPYC)."]}